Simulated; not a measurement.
{"formula": "LaPtTe", "space_group": "C2/m", "property": "Bader charges", "method": {"name": "r²SCAN+rVV10, with Bader's analysis of the density", "program": "our DFT code", "known_error": "In our tests on over 100 crystals, our DFT code's and VASP's mean charges of an element differed by 0.01 e in the median, and by about 0.3 e at most, in perchlorates, where our DFT code's match a calculation with all the electrons."}, "notes": ["A Bader charge is not an oxidation state: in a salt it's usually smaller, and in an alloy it also counts how the atoms share the space.", "Our own script averages the atoms' charges, and gives any maximum of the density on a bond between two like atoms of a non-metal or metalloid to those atoms.", "Electrons between the atoms, as in an electride, count as an atom's unless the density has a maximum there.", "The values leave out spin–orbit coupling."], "caution": "The crystal's structure or ground state is in some doubt; see the notes after the results.", "structure": {"cell": {"a": 11.304, "b": 4.4, "c": 6.724, "beta": 95.54}, "sites": [["La", "4i", 0.1221, 0, 0.1928], ["Pt", "4i", 0.4228, 0, 0.1364], ["Te", "4i", 0.1618, 0, 0.6901]], "relaxed_in": "r²SCAN+rVV10", "starting_structure": "a calculated one from the Alexandria database"}, "values": {"mean_charges_e": {"La": 1.68, "Pt": -0.99, "Te": -0.69}, "mean_basin_volumes_Å3": {"La": 22.0, "Pt": 26.5, "Te": 34.7}}, "ground_state": {"method": "r²SCAN+rVV10", "program": "our DFT code", "energy_above_hull_meV_per_atom": 116, "magnetic_order": "none"}, "notes_on_the_results": {"notes": ["The remaining notes are on the crystal's structure and ground state.", "The ground state's bands, in r²SCAN+rVV10, touch or overlap only slightly, and that functional can close a real gap."]}, "run_times": {"this_property": ["Our DFT code, r²SCAN+rVV10 single point with Bader charges (6 atoms, 576 k-points): 16 s on 16 vCPUs (Intel Xeon)."]}}